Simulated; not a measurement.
{"formula": "EuMo2Ge2N", "space_group": "P4/mmm", "property": "plasma frequency and Fermi velocity", "method": {"name": "r²SCAN", "program": "The DFT code and BoltzTraP2 26.3.1", "known_error": "In our tests on 28 metals, its plasma frequencies missed the measured ones by 13% in the median and were mostly too high, most of all in the magnets Fe and FeSn, at 1.7 and 2.6 times the measured."}, "notes": ["BoltzTraP2 interpolated the bands from 468 irreducible k-points. The sums over the Fermi surface are at 300 K, without spin–orbit coupling. The plasma frequency is Drude's, unscreened. All electrons are taken to have one mean free path λ, which isn't calculated. Correlations that make electrons heavier are left out.", "These are the figures of the magnetic order that is given, and can change much with that order.", "The remaining notes are on the crystal's structure and ground state.", "r²SCAN puts Eu's filled 4f levels too high, which narrows the gap of a compound of divalent Eu or closes it, and its volume can be 5% too small. It also binds trivalent Eu too weakly, by about 0.6 eV for each Eu atom beyond its usual error, in our test against measurement.", "r²SCAN can choose the wrong magnetic order in a metal."], "values": {"plasma_frequency_eV": 3.51, "rms_fermi_velocity_1e5_m_per_s": 3.49, "resistivity_times_mean_free_path_1e-16_ohm_m2": 15.7, "lowest_plasma_frequency_eV": 2.74, "highest_plasma_frequency_eV": 3.83, "resistivity_times_mean_free_path_along_best_axis_1e-16_ohm_m2": 13.4, "resistivity_times_mean_free_path_along_worst_axis_1e-16_ohm_m2": 23.4, "spin_polarisation_of_current_percent": -22}, "structure": {"cell": {"a": 4.165, "c": 5.695}, "sites": [["Eu", "1a", 0, 0, 0], ["Mo", "2e", 0, 0.5, 0.5], ["Ge", "2h", 0.5, 0.5, 0.2143], ["N", "1b", 0, 0, 0.5]], "relaxed_in": "r²SCAN", "starting_structure": "a calculated one, made by putting other elements into a structure from the Materials Project or the Crystallography Open Database and relaxing it with the learned potential PET-OMat"}, "ground_state": {"method": "r²SCAN", "program": "dft", "energy_above_hull_meV_per_atom": 4, "magnetic_order": "ferromagnetic"}, "notes_on_the_results": {"notes": ["The plasma frequency is 3.83 eV in the ab plane and 2.74 along c, with a root mean square of 3.51.", "The resistivity times λ is 13.4 × 10⁻¹⁶ Ω m² in the ab plane and 23.4 along c, with a harmonic mean of 15.7.", "The mean plasma frequency is 2.18 eV for the majority spin and 2.74 eV for the minority spin, which add in squares. In these sums the two spins have 0.40 and 0.24 states per eV and atom, with root-mean-square velocities of 2.75 and 4.47 × 10⁵ m/s. With one relaxation time, the current's spin polarisation is 22%, in favour of the minority spin."]}, "run_times": {"this_property": ["r²SCAN single point with band energies (6 atoms, 864 k-points, bands at 84 k-points, spin-polarised): 18 s on 4 vCPUs (AMD EPYC).", "r²SCAN single point with band energies, 4 runs (6 atoms, 864 k-points, spin-polarised): from 6 s (bands at 189 k-points) to 10 s (bands at 320 k-points) on 16 vCPUs (AMD EPYC), summing to 33 s.", "BoltzTraP2, band interpolation and Boltzmann transport, 3 runs (6 atoms): from 8 s (13 bands, 189 irreducible k-points) to 9 s (12 bands, 84 irreducible k-points) on 4 vCPUs (AMD EPYC), summing to 25 s.", "Together these used 12 vCPU-minutes."]}}